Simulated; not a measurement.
{"formula": "Cs3Pu3SbS8", "space_group": "R-3m", "property": "orbital make-up of the electronic states", "method": {"name": "r²SCAN+rVV10, with Löwdin's projections of the states", "program": "our DFT code", "known_error": "In our tests on 61 crystals, our DFT code and VASP agreed within 0.05 eV on a centre and 1 point on a share nine times in ten, but another choice of orbitals often changes a share by 10 to 60% of itself, and typically moves a centre by 0.1 eV, or by 0.3 for an early metal's d and 0.7 for a metal's p."}, "notes": ["Our DFT code projects the states on free atoms' orbitals, made orthogonal by Löwdin's method, and our own script averages over energy, so counts and shares are approximate.", "A shell's centre is the mean energy of the middle 80% of its filled states, over all its element's atoms, and its marks are the means around their 10% and 90% points. Its count includes its share of the bonds, so a formally empty shell has one too.", "In reality the 5f states of Pu are much changed by spin–orbit coupling and by correlation, which are left out, so their figures are only a rough guide.", "Densities of states are of both spins, and are converged to about 5%, except beside narrow peaks and in dips. Those at the Fermi level are averaged over about 0.1 eV, so beside a steep edge they take in its tail.", "The empty d shell of Cs isn't projected on, though those of Ca, Sr and Ba are. So the other atoms' figures take in part of that weight, and can read up to about a fifth higher than they would beside one of those three.", "The rest of the states lies in shells that aren't named, such as most elements' outer s, or in no orbital, as between the atoms. Most metals' empty p shells aren't projected on, so their neighbours' counts and shares take in part of that weight.", "The d shell of Pu is wide enough to take in part of the neighbours' states, so its weight in the filled states and at the Fermi level can be too high.", "These states are calculated without spin–orbit coupling, which would split Cs 5p and Sb 5p.", "The remaining notes are on the crystal's structure and ground state.", "A partly filled 5f shell has several states in r²SCAN, and a calculation can end in one that is up to 0.1 eV per atom above the lowest, with another gap and another ranking of the magnetic orders.", "r²SCAN+rVV10 can give a metal moments that are too large, or that the real one lacks, and can choose the wrong order."], "caution": "The crystal's structure or ground state is in some doubt; see the notes after the results.", "values": {"filled_shells": {"Cs 5p": {"electrons_per_atom": 6.0, "centre_eV": -9.2, "lower_mark_eV": -9.7, "upper_mark_eV": -8.9}, "Pu 6d": {"electrons_per_atom": 2.1, "centre_eV": null, "lower_mark_eV": null, "upper_mark_eV": -2.0}, "Pu 5f": {"electrons_per_atom": 5.2, "centre_eV": -1.28, "lower_mark_eV": -2.5, "upper_mark_eV": -0.3}, "Sb 5s": {"electrons_per_atom": 1.9, "centre_eV": -7.94, "lower_mark_eV": -13.2, "upper_mark_eV": -0.9}, "Sb 5p": {"electrons_per_atom": 2.2, "centre_eV": null, "lower_mark_eV": null, "upper_mark_eV": -3.3}, "S 3p": {"electrons_per_atom": 4.7, "centre_eV": -2.81, "lower_mark_eV": -4.3, "upper_mark_eV": -1.7}}, "states_at_the_fermi_level_per_eV_per_atom": 0.62, "mean_states_per_eV_per_atom_in_ranges_from_the_fermi_level": {"−1.5 to 0 eV": 0.67, "−0.3 to 0 eV": 0.47, "0 to 0.3 eV": 0.21, "0 to 1.5 eV": 0.31}, "shares_at_the_fermi_level_percent": {"Pu 5f": 95, "S 3p": 3, "Pu 6d": 1, "the rest": 1}, "states_at_the_fermi_level_per_eV_per_atom_of_its_element": {"Pu 6d": 0.035, "Pu 5f": 2.92, "Sb 5s": 0.014, "Sb 5p": 0.004, "S 3p": 0.037}}, "structure": {"cell": {"a": 8.18, "c": 24.177}, "sites": [["Cs", "9d", 0.5, 0, 0.5], ["Pu", "9e", 0.5, 0, 0], ["Sb", "3a", 0, 0, 0], ["S", "6c", 0, 0, 0.2723], ["S", "18h", 0.1671, 0.8329, 0.6075]], "relaxed_in": "r²SCAN+rVV10", "starting_structure": "a calculated one from the Alexandria database"}, "ground_state": {"method": "r²SCAN+rVV10", "program": "our DFT code", "energy_above_hull_meV_per_atom": 23, "magnetic_order": "ferromagnetic", "kind_of_order_is_decided_in_this_method": false}, "notes_on_the_results": {"notes": ["Part of Pu 6d lies far down, among the s bands, which pull its lower mark down to −12.8 eV, and can pull its centre too, which comes out at −5.16 eV, so neither is given as a value.", "Part of Sb 5p lies far down, among the s bands, which pull its lower mark down to −12.1 eV, and can pull its centre too, which comes out at −5.03 eV, so neither is given as a value.", "Energies are from the Fermi level, and states are counted down to −12 eV, or −17 for Cs 5p, Pu 6d, Sb 5s, Sb 5p and S 3p. A shell may have gaps between its marks, so its centre is a mean and needn't be a level. Weight in a distant band can pull a mark far out, and the centre too.", "Within 1.5 eV of the Fermi level the density of states, per eV and atom and averaged over about 0.1 eV, is highest (1.27) at −1.30 eV. It stays above half of that from −1.48 to −0.73 eV. Unaveraged, it is under 0.002, as in a gap or a very light band, from about +1.05 to +1.35 eV.", "The remaining notes are on the crystal's structure and ground state.", "The ground state's moments on plutonium are the spins alone, without the orbital moments that spin–orbit coupling brings. The real moments on plutonium, and their order, may be quite different, or they may vanish.", "The magnetic order is undecided, since the lowest states are too close to rank with confidence.", "The ground state's Fermi level lies less than 0.1 eV below a gap of about 0.4 eV, with 1 hole between them for every 15 atoms. r²SCAN puts the filled 5f levels of plutonium too high and the empty ones too low, which can close a gap, and then makes its magnetic order unreliable."]}, "run_times": {"this_property": ["Our DFT code, r²SCAN+rVV10 single point with density of states (15 atoms, 6×6×6 k-mesh, 10×10×10 k-mesh for the density of states, spin-polarised): 2.3 min on 16 vCPUs (Intel Xeon)."]}}